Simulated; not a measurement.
{"material": "P4/mmm CoPt(101) on Cmcm SrSn(010)", "family": "joints between two conductors", "design": {"substrate": "SrSn", "film": "CoPt", "fit": 1}, "method": "One abrupt interface between two stoichiometric slabs in vacuum, at 0 K, with the film strained to the substrate. Indices are on the axes of each space group's standard setting. Each crystal was relaxed beforehand in r²SCAN+rVV10 in VASP. The learned potential PET-MAD ranked its faces and endings, and with D3 chose the arrangement, and but for magnetic metals and some other magnets set the film's thinning and inner displacements and each slab's far face, which DFT holds as they are. r²SCAN+rVV10 in our DFT code (PAW, 480 eV, dipole correction) relaxed up to 6 Å on each side of the interface, and the same atoms of each slab alone, for up to three pairs of endings. The values are those of the pair with the highest work of separation less the cost of its two cuts, which is the potential's less what the bare slabs gain in DFT.", "check_against_measurements": {"summary": "The works were compared with published values for 30 pairs. The 6 pairs of solid elements, whose values rest on estimated surface energies, were 0.27 J/m² off (root mean square), but the 24 of a metal on a carbide, nitride or boride, mostly measured as liquid drops and then raised by 28% (the median by which the solid metals' calculated surface energies exceed their liquids' measured surface tensions), were 1.3 J/m² too high on average, and their differences hardly beat predicting none (1.15 against 1.26 J/m²). The work functions of 41 faces, nearly all of elements, were 0.31 eV off, and 0.11 eV too low on average. Works between other compounds, and the distance, are unchecked. About a fifth of the library was added after this comparison: most of its magnets, ordered alloys and semimetals, every crystal of over 24 atoms, and those with Pr, Nd or a noble gas.", "properties": {"work of separation": {"bar": "missed, with an error in a change of 1.18 J/m², against a bar of 0.45 and 1.44 for predicting no change", "least_change_taken_as_resolved": "1.45 J/m²"}, "contact potential": {"bar": "missed, with an error in a change of 0.41 eV, against a bar of 0.30 and 0.82 for predicting no change", "least_change_taken_as_resolved": "0.45 eV"}}}, "warnings": ["Nothing tests how far the two crystals would react in time, or whether this interface could be grown. Other faces, endings or oxygen contents can give very different values."], "substrate": {"formula": "SrSn", "space_group": "Cmcm", "lattice_lengths_A": [5.071, 12.067, 4.5], "face": "(010)", "cells_in_the_ending": 1, "outer_planes_before_relaxing": "Sr, Sn at 0.7 Å, Sn at 2.6 Å", "on_the_relaxed_bare_face": "each element's outermost atom lies at a depth of 0.0 Å for Sr and 0.6 Å for Sn", "bare_work_function_eV": 2.07}, "film": {"formula": "CoPt", "space_group": "P4/mmm", "lattice_lengths_A": [2.672, 2.672, 3.711], "face": "(101)", "cells_in_the_ending": 1, "outer_planes_before_relaxing": "CoPt, CoPt at 2.2 Å", "on_the_relaxed_bare_face": "each element's outermost atom lies at a depth of 0.0 Å for Pt and 0.1 Å for Co", "note": "The lattice lengths are the unstrained crystal's, and the bare levels the strained film's.", "bare_work_function_eV": 5.29}, "fit": "4 cells of CoPt(101) on 2 of SrSn(010), with [1-1-1] along [100], in 45.6 Å² and 64 atoms; the film is strained by −2.4% and −4.4% in the plane and +3.7% along its normal", "values": {"work_of_separation_J_per_m2": 1.82, "shortest_distance_across_A": 2.79, "contact_potential_eV": 3.22}, "standard_errors": {}, "definitions": {"work_of_separation_J_per_m2": "The energy to part the interface into two relaxed slabs, with the film still strained.", "shortest_distance_across_A": "The shortest distance between an atom of the substrate and one of the film.", "contact_potential_eV": "The film's work function less the substrate's, on the bare faces that join."}, "search": ["the learned potential PET-MAD, with D3's dispersion, relaxed 32 placings, and has a work of separation of 2.11 J/m² for this one", "SrSn ends, before relaxing and in one cell of its face, in Sr, Sn at 0.7 Å, Sn at 2.6 Å", "CoPt ends, before relaxing and in one cell of its face, in CoPt, CoPt at 2.2 Å", "CoPt's (101) is (111) on the fcc-like axes that are often used for it", "the potential has no spin, and was given Ni in place of Co", "in the search, ferromagnetic CoPt kept its bulk's structure throughout"], "other_endings": [], "bonding": "shortest distance across 2.79 Å (Pt–Sr, the film's atom first); contacts within 1.17 times their covalent radii and 0.7 Å of both atoms' shortest: Pt–Sr 11.0 per nm² at 2.79–3.46 Å, Co–Sr 6.6 per nm² at 2.79–3.32 Å, Pt–Sn 6.6 per nm² at 2.81–2.94 Å, Co–Sn 4.4 per nm² at 2.97–3.00 Å", "structure": {"cell_A": [[0.0, 5.071, 0.0], [-8.999, 0.0, 0.0], [0.0, 0.0, 35.84]], "symbols": "Sr Sn Sn Sr Sr Sn Sn Sr Sr Sn Sn Sr Sr Sn Sn Sr Co Pt Co Pt Co Pt Co Pt Co Pt Co Pt Co Pt Co Pt Co Pt Co Pt Co Pt Co Pt Co Pt Co Pt Co Pt Co Pt Co Pt Co Pt Co Pt Co Pt Co Pt Co Pt Co Pt Co Pt", "substrate_atoms": 16, "positions_from_the_learned_potential_A": [[-3.37, 2.54, 6.64], [-1.13, 0.0, 7.15], [-3.37, 0.0, 9.11], [-1.13, 2.54, 9.82], [-3.36, 0.01, 12.47], [-1.13, 2.54, 13.31], [-3.42, 2.48, 15.71], [-1.16, 0.01, 15.5], [-7.87, 2.54, 6.64], [-5.62, 0.0, 7.15], [-7.87, 0.0, 9.11], [-5.63, 2.54, 9.82], [-7.89, 5.07, 12.47], [-5.59, 2.54, 13.27], [-7.88, 2.58, 15.58], [-5.75, 0.0, 15.41], [-6.35, 4.93, 29.2], [-6.35, 2.4, 29.2], [-5.59, 1.16, 26.95], [-7.84, 4.96, 26.95], [-4.82, 2.46, 24.7], [-7.07, 1.19, 24.7], [-6.3, 5.02, 22.45], [-6.3, 2.49, 22.45], [-5.53, 1.25, 20.2], [-7.78, 5.05, 20.2], [-7.01, 3.82, 17.95], [-7.01, 1.28, 17.95], [-8.6, 1.13, 29.2], [-8.6, 3.66, 29.2], [-7.84, 2.43, 26.95], [-1.09, 1.16, 26.95], [-7.07, 3.73, 24.7], [-0.32, 2.46, 24.7], [-8.55, 1.22, 22.45], [-8.55, 3.76, 22.45], [-7.78, 2.52, 20.2], [-1.03, 1.25, 20.2], [-0.26, 0.01, 17.95], [-0.26, 2.55, 17.95], [-1.85, 2.4, 29.2], [-1.85, 4.93, 29.2], [-1.09, 3.7, 26.95], [-3.34, 2.43, 26.95], [-0.32, 4.99, 24.7], [-2.57, 3.73, 24.7], [-1.8, 2.49, 22.45], [-1.8, 5.02, 22.45], [-1.03, 3.79, 20.2], [-3.28, 2.52, 20.2], [-2.51, 1.28, 17.95], [-2.51, 3.82, 17.95], [-4.1, 3.66, 29.2], [-4.1, 1.13, 29.2], [-3.34, 4.96, 26.95], [-5.59, 3.7, 26.95], [-2.57, 1.19, 24.7], [-4.82, 4.99, 24.7], [-4.05, 3.76, 22.45], [-4.05, 1.22, 22.45], [-3.28, 5.05, 20.2], [-5.53, 3.79, 20.2], [-4.76, 2.55, 17.95], [-4.76, 0.01, 17.95]], "relaxed_positions_A": [[-3.37, 2.54, 6.64], [-1.13, 0.0, 7.15], [-3.37, 0.0, 9.11], [-1.13, 2.54, 9.82], [-3.24, 0.01, 12.51], [-0.98, 2.55, 13.22], [-3.15, 2.5, 15.32], [-0.88, 0.02, 15.56], [-7.87, 2.54, 6.64], [-5.62, 0.0, 7.15], [-7.87, 0.0, 9.11], [-5.63, 2.54, 9.82], [-7.75, 5.08, 12.53], [-5.47, 2.53, 13.23], [-7.69, 2.56, 15.4], [-5.42, -0.02, 15.51], [-6.4, 4.99, 29.18], [-6.4, 2.45, 29.18], [-5.63, 1.22, 26.93], [-7.88, 5.02, 26.93], [-4.86, 2.52, 24.68], [-7.11, 1.25, 24.68], [-6.36, 5.02, 22.51], [-6.36, 2.5, 22.48], [-5.64, 1.28, 20.28], [-7.81, 5.09, 20.26], [-7.13, 3.77, 18.06], [-7.14, 1.22, 17.81], [-8.65, 1.19, 29.18], [-8.65, 3.72, 29.18], [-7.88, 2.49, 26.93], [-1.13, 1.22, 26.93], [-7.11, 3.78, 24.68], [-0.36, 2.52, 24.68], [-8.6, 1.23, 22.49], [-8.61, 3.76, 22.43], [-7.84, 2.54, 20.14], [-1.06, 1.3, 20.29], [-0.4, -0.08, 18.31], [-0.38, 2.51, 17.81], [-1.9, 2.45, 29.18], [-1.9, 4.99, 29.18], [-1.13, 3.75, 26.93], [-3.38, 2.49, 26.93], [-0.36, 5.05, 24.68], [-2.61, 3.78, 24.68], [-1.88, 2.51, 22.48], [-1.85, 5.05, 22.47], [-1.13, 3.79, 20.22], [-3.36, 2.49, 20.22], [-2.61, 1.25, 17.99], [-2.66, 3.79, 17.77], [-4.15, 3.72, 29.18], [-4.15, 1.19, 29.18], [-3.38, 5.02, 26.93], [-5.63, 3.75, 26.93], [-2.61, 1.25, 24.68], [-4.86, 5.05, 24.68], [-4.1, 3.75, 22.48], [-4.11, 1.23, 22.46], [-3.27, 5.01, 20.24], [-5.59, 3.79, 20.33], [-4.95, 2.59, 18.02], [-4.81, 0.1, 18.23]], "largest_force_eV_per_A": 0.06}, "run_times": ["structure search with the learned potential PET-MAD and D3 (64 atoms): 103 s on 16 vCPUs (Intel Xeon).", "r²SCAN+rVV10 relaxation of a slab in our DFT code, 2 runs (48 to 64 atoms): 188 to 1,643 s each on 16 vCPUs (Intel Xeon).", "r²SCAN+rVV10 single point of a slab in our DFT code, 2 runs (48 to 64 atoms): 100 to 1,093 s each on 16 vCPUs (Intel Xeon).", "r²SCAN+rVV10 relaxation of a slab in our DFT code (16 atoms): 109 s on 16 vCPUs (Intel Xeon).", "r²SCAN+rVV10 single point of a slab in our DFT code (16 atoms): 45 s on 16 vCPUs (Intel Xeon)."]}